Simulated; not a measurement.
{"formula": "Rb2NaLi2ReO6", "space_group": "C2/m", "property": "orbital make-up of the electronic states", "method": {"name": "r²SCAN, with Löwdin's projections of the states", "program": "our DFT code", "known_error": "In our tests on 61 crystals, our DFT code and VASP agreed within 0.05 eV on a centre and 1 point on a share nine times in ten, but another choice of orbitals often changes a share by 10 to 60% of itself, and typically moves a centre by 0.1 eV, or by 0.3 for an early metal's d and 0.7 for a metal's p."}, "notes": ["Our DFT code projects the states on free atoms' orbitals, made orthogonal by Löwdin's method, and our own script averages over energy, so counts and shares are approximate.", "A shell's centre is the mean energy of the middle 80% of its filled states, over all its element's atoms, and its marks are the means around their 10% and 90% points. Its count includes its share of the bonds, so a formally empty shell has one too.", "What a shell has below the lowest energy that is counted, as in the 2s bands of N, O and F, is left out, so its count can be short.", "Energies are from the valence-band top, and states are counted down to −12 eV, or −17 for Rb 4p. A shell may have gaps between its marks, so its centre is a mean and needn't be a level. Weight in a distant band can pull a mark far out, and the centre too.", "The shares of the highest filled and the lowest empty state are means over any states that are degenerate with them. Those within 0.3 eV can differ, since a flatter band nearby can outweigh that state.", "The rest of the states lies in shells that aren't named, such as most elements' outer s, or in no orbital, as between the atoms. Most metals' empty p shells aren't projected on, so their neighbours' counts and shares take in part of that weight.", "These states are calculated without spin–orbit coupling, which would split Rb 4p and Re 5d.", "The remaining notes are on the crystal's structure and ground state.", "The gap in r²SCAN is typically 20 to 30% too narrow, by our tests."], "structure": {"cell": {"a": 6.006, "b": 12.346, "c": 5.06, "beta": 108.6}, "sites": [["Rb", "4g", 0, 0.1827, 0], ["Na", "2c", 0, 0, 0.5], ["Li", "4h", 0, 0.4064, 0.5], ["Re", "2b", 0, 0.5, 0], ["O", "4i", 0.2926, 0, 0.2125], ["O", "8j", 0.1759, 0.3917, 0.2411]], "relaxed_in": "r²SCAN", "starting_structure": "a calculated one from the Open Quantum Materials Database"}, "values": {"filled_shells": {"Rb 4p": {"electrons_per_atom": 5.9, "centre_eV": -9.47, "lower_mark_eV": -9.9, "upper_mark_eV": -9.1}, "Re 5d": {"electrons_per_atom": 3.8, "centre_eV": -4.59, "lower_mark_eV": -4.9, "upper_mark_eV": -4.3}, "O 2p": {"electrons_per_atom": 5.0, "centre_eV": -1.87, "lower_mark_eV": -4.6, "upper_mark_eV": -0.4}}, "shares_within_0.3_eV_of_the_valence_band_top_percent": {"O 2p": 98, "the rest": 2}, "shares_within_0.3_eV_of_the_conduction_band_bottom_percent": {"Re 5d": 53, "O 2p": 39, "the rest": 9}, "shares_of_the_highest_filled_state_percent": {"O 2p": 99, "the rest": 1}, "shares_of_the_lowest_empty_state_percent": {"Re 5d": 53, "O 2p": 33, "the rest": 13}}, "ground_state": {"method": "r²SCAN", "program": "our DFT code", "energy_above_hull_meV_per_atom": 64, "magnetic_order": "none"}, "notes_on_the_results": {"notes": ["The highest energy at which Rb 4p holds most of the states is −8.98 eV, and the next band begins 3.90 eV above that."]}, "run_times": {"this_property": ["Our DFT code, r²SCAN single point with density of states (12 atoms, 150 k-points, 1,452-point k-mesh for the density of states): 30 s on 16 vCPUs (Intel Xeon)."]}}